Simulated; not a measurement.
{"formula": "KMnTiCl6", "space_group": "C2/c", "property": "effective masses", "method": {"name": "r²SCAN+U+rVV10 without spin–orbit coupling or phonons, as the bare bands' conductivity masses, averaged over each edge's carriers at 300 K", "program": "The DFT code and BoltzTraP2 26.3.1"}, "notes": ["A carrier's mass is the harmonic mean over directions.", "The distance to the next band is the least at one k-point, among the states within 0.1 eV of the edge.", "A density-of-states mass is that of one band with both spins which would hold as many carriers.", "The moments are held in their order, which a real crystal may have lost at 300 K. Another order, even of nearly the same energy, can halve or double a heavy mass.", "Values are capped at 50 mₑ. A heavier mass is only rough, and the interpolation's noise can make it far too light.", "These masses can depend strongly on the U, and with the same U two codes differed by a quarter in one of our tests. Real carriers in such a crystal may hop as small polarons, which are left out.", "Coordinates of k are in the reciprocal axes of the conventional cell.", "The remaining notes are on the crystal's structure and ground state.", "The crystal's structure is within 0.1 Å of space group P-31c.", "In our tests on five chlorides and bromides, the gap in r²SCAN with a U was up to 1.5 eV too narrow.", "r²SCAN+U+rVV10 can choose the wrong magnetic order, or give one to a crystal that really has none.", "With a U, an order of the d orbitals can distort a crystal far more than it really does."], "caution": "Some of these results are doubtful; see the notes after them.", "structure": {"cell": {"a": 6.489, "b": 11.209, "c": 13.303, "beta": 90.24}, "sites": [["K", "4a", 0, 0, 0], ["Mn", "4e", 0, 0.3293, 0.25], ["Ti", "4e", 0, 0.6657, 0.25], ["Cl", "8f", 0.1291, 0.4963, 0.8551], ["Cl", "8f", 0.176, 0.189, 0.8554], ["Cl", "8f", 0.1947, 0.1832, 0.3577]], "relaxed_in": "r²SCAN+U+rVV10 (U = 1.7 eV on Mn and 1.4 eV on Ti)", "starting_structure": "a calculated one from the Alexandria database"}, "values": {"electron_mass_mₑ": 18, "electron_masses_by_direction_mₑ": {"at 4° from the normal to the bc plane": 7.6, "at 4° from c": 40, "along b": "over 50"}, "electron_density_of_states_mass_mₑ": 9.8, "effective_density_of_conduction_states_at_300_K_per_cm3": 7.7e+20, "conduction_bottom_at": "near k = (0.49, 0.03, 0.43)", "distance_to_the_next_conduction_band_of_its_spin_eV": 0.0, "distance_to_the_conduction_bottom_of_the_other_spin_eV": 0.67, "hole_mass_mₑ": 7.1, "hole_masses_by_direction_mₑ": {"at 3° from a": 2.7, "at 3° from the normal to the ab plane": 20, "along b": "over 50"}, "hole_density_of_states_mass_mₑ": 6.8, "effective_density_of_valence_states_at_300_K_per_cm3": 4.4e+20, "valence_top_at": "zone-boundary point k = (0.5, 0.5, −0.5)", "distance_to_the_next_valence_band_of_its_spin_eV": 0.0, "distance_to_the_valence_top_of_the_other_spin_eV": 1.9}, "ground_state": {"method": "r²SCAN+U+rVV10", "program": "dft", "energy_above_hull_meV_per_atom": 9, "magnetic_order": "ferromagnetic", "kind_of_order_is_decided_in_this_method": false}, "notes_on_the_results": {"notes": ["Electrons, whose edge lies at a point near k = (0.49, 0.03, 0.43): 7.60 mₑ at 4° from the normal to the bc plane, 39.7 at 4° from c and 82 along b, with a harmonic mean of 17.8. Their density-of-states mass, that of one band with both spins which would hold as many carriers as all their valleys do, is 9.84 mₑ. At the edge's own wavevector, the next band of its spin lies 0.05 eV higher. Among the states within 0.1 eV of the edge, that vertical distance falls to zero. The other spin's edge lies about 0.67 eV higher.", "The valence band comes within 0.02 eV of its top at a point near k = (0.49, 0.03, 0.43) too.", "Holes, whose edge lies at the zone-boundary point k = (0.5, 0.5, −0.5): 2.72 mₑ at 3° from a, 19.9 at 3° from the normal to the ab plane and 220 along b, with a harmonic mean of 7.11. Their band comes within 0.02 eV of that edge at a point near k = (0.49, 0.03, 0.43), where the gap counts as direct. Their density-of-states mass, that of one band with both spins which would hold as many carriers as all their valleys do, is 6.78 mₑ. At the edge's own wavevector, the next band of its spin lies 0.06 eV lower. Among the states within 0.1 eV of the edge, that vertical distance falls to zero. The other spin's edge lies about 1.90 eV lower.", "The remaining notes are on the crystal's structure and ground state.", "The crystal's relaxation began in space group P-31c with 18 atoms in the primitive cell, and didn't keep that symmetry.", "The magnetic order is undecided, since the lowest states are too close to rank with confidence."], "on_the_method": {"known_error": "We have no test on magnets or on bands as narrow as its electrons' and holes', whose masses depend strongly on the functional and the U, and whose real carriers often hop as small polarons."}}, "run_times": {"this_property": ["r²SCAN+U+rVV10 single point with band energies, 5 runs (18 atoms, 96 k-points, spin-polarised): from 22 s (bands at 2 k-points) to 96 s (bands at 320 k-points) on 16 vCPUs (Intel Xeon), summing to 5.2 min.", "BoltzTraP2, band interpolation and Boltzmann transport (18 atoms, 6 bands, 242 irreducible k-points): 4 s on 4 vCPUs (Intel Xeon).", "Together these used 84 vCPU-minutes."]}}